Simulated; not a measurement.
{"formula": "Rb2CuPu3O12", "space_group": "P-1", "property": "a calculation that gave no result", "of": {"calculation": "a fit to the energies of spin orders", "settings": {"transition": "Curie"}}, "method": {"name": "a fit to the energies of spin orders, for the crystal as relaxed in r²SCAN+U (U = 1 eV on Pu)", "program": "The DFT code for the ground state"}, "notes": ["The remaining notes are on the crystal's structure and ground state.", "With spin–orbit coupling a gap in r²SCAN+U is usually too narrow, so it needn't be nearer the real one than the gap without.", "r²SCAN+U can choose the wrong magnetic order, or give one to a crystal that really has none.", "With a U, an order of the f orbitals can distort a crystal far more than it really does."], "caution": "The crystal's structure or ground state is in some doubt; see the notes after the results.", "structure": {"cell": {"a": 7.176, "b": 7.189, "c": 7.679, "alpha": 64.78, "beta": 64.27, "gamma": 65.77}, "sites": [["Rb", "2i", 0.4049, 0.3659, 0.3281], ["Cu", "1a", 0, 0, 0], ["Pu", "1b", 0, 0, 0.5], ["Pu", "1c", 0, 0.5, 0], ["Pu", "1d", 0.5, 0, 0], ["O", "2i", 0.0624, 0.6991, 0.0544], ["O", "2i", 0.0688, 0.0974, 0.6394], ["O", "2i", 0.0753, 0.6563, 0.7166], ["O", "2i", 0.3, 0.9582, 0.9319], ["O", "2i", 0.302, 0.9307, 0.3385], ["O", "2i", 0.3401, 0.316, 0.9568]], "relaxed_in": "r²SCAN+U (U = 1 eV on Pu)", "starting_structure": "a calculated one from the Alexandria database"}, "ground_state": {"method": "r²SCAN+U", "program": "dft", "energy_above_hull_meV_per_atom": 102, "magnetic_order": "ferrimagnetic"}, "notes_on_the_results": {"notes": ["The calculation in r²SCAN+U (U = 1 eV on Pu) gave no ordering temperature. The couplings were to be fitted to the energies of collinear orders. 12 runs were made, in cells of up to 36 atoms, of which 4 are left out, for moments that changed their sizes or directions. The k-meshes have 18 to 36 points. That leaves too few to fix the couplings, so there are no values. Spins that turn over or change size with their order don't follow a Heisenberg model.", "The remaining notes are on the crystal's structure and ground state.", "The crystal's relaxation began in space group R-3m with 18 atoms in the primitive cell, and didn't keep that symmetry.", "The ground state's moments on plutonium are the spins alone, without the orbital moments that spin–orbit coupling brings. The real moments on plutonium, and their order, may be quite different, or they may vanish.", "The crystal has moments on Cu, which has no U, and in our tests on such compounds the gap in r²SCAN+U was typically a third of HSE06's."]}, "run_times": {"this_calculation": ["r²SCAN+U single point, 12 runs (spin-polarised): from 36 s (18 atoms, 36 k-points) to 2.6 min (36 atoms, 18 k-points) on 16 vCPUs, summing to 16 min."]}}